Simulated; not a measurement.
{"formula": "Cs2RaAm2O7", "space_group": "I4/mmm", "property": "orbital make-up of the electronic states", "method": {"name": "r²SCAN, with Löwdin's projections of the states", "program": "our DFT code", "known_error": "In our tests on 61 crystals, our DFT code and VASP agreed within 0.05 eV on a centre and 1 point on a share nine times in ten, but another choice of orbitals often changes a share by 10 to 60% of itself, and typically moves a centre by 0.1 eV, or by 0.3 for an early metal's d and 0.7 for a metal's p."}, "notes": ["Our DFT code projects the states on free atoms' orbitals, made orthogonal by Löwdin's method, and our own script averages over energy, so counts and shares are approximate.", "A shell's centre is the mean energy of the middle 80% of its filled states, over all its element's atoms, and its marks are the means around their 10% and 90% points. Its count includes its share of the bonds, so a formally empty shell has one too.", "What a shell has below the lowest energy that is counted, as in the 2s bands of N, O and F, is left out, so its count can be short.", "Energies are from the valence-band top, and states are counted down to −12 eV, or −17 for Cs 5p. A shell may have gaps between its marks, so its centre is a mean and needn't be a level. Weight in a distant band can pull a mark far out, and the centre too.", "In reality the 5f states of Am are much changed by spin–orbit coupling and by correlation, which are left out, so their figures are only a rough guide.", "The shares of the highest filled and the lowest empty state are means over any states that are degenerate with them. Those within 0.3 eV can differ, since a flatter band nearby can outweigh that state.", "The rest of the states lies in shells that aren't named, such as most elements' outer s, or in no orbital, as between the atoms. Most metals' empty p shells aren't projected on, so their neighbours' counts and shares take in part of that weight.", "The empty d shell of Ra is projected on for the shares, and not for the counts.", "The empty d shell of Cs isn't projected on, so the other atoms' shares take in part of that weight.", "The d shells of Ra and Am are wide enough to take in part of the neighbours' states, so their weight in the filled states can be too high.", "These states are calculated without spin–orbit coupling, which would split Cs 5p.", "The remaining notes are on the crystal's structure and ground state.", "Nearly all the compounds of Am and Ra from which the hull is built are copies of like elements' compounds, so a missing competing phase is likelier than usual.", "A partly filled 5f shell has several states in r²SCAN, and a calculation can end in one that is up to 0.1 eV per atom above the lowest, with another gap and another ranking of the magnetic orders. In our tests against measurement, r²SCAN bound trivalent americium too weakly, by about 0.8 eV for each Am atom, and tetravalent by 0.4. So it can make americium divalent where it really isn't.", "r²SCAN puts the filled 5f levels of americium too high and the empty ones too low, so the real gap may be much wider than r²SCAN's, as it was by 1.5 to 2 eV in our tests of three dioxides.", "With spin–orbit coupling a gap in r²SCAN is usually too narrow, so it needn't be nearer the real one than the gap without.", "r²SCAN can choose the wrong magnetic order, or give one to a crystal that really has none."], "caution": "The crystal's structure or ground state is in some doubt; see the notes after the results.", "structure": {"cell": {"a": 4.377, "c": 23.591}, "sites": [["Cs", "4e", 0, 0, 0.1913], ["Ra", "2a", 0, 0, 0], ["Am", "4e", 0, 0, 0.4081], ["O", "2b", 0, 0, 0.5], ["O", "4e", 0, 0, 0.3252], ["O", "8g", 0, 0.5, 0.0862]], "relaxed_in": "r²SCAN", "starting_structure": "a guess, made by putting other elements into another crystal's structure, with its cell estimated from like compounds, by learned potentials and a fit to DFT's volumes"}, "values": {"filled_shells": {"Cs 5p": {"electrons_per_atom": 5.9, "centre_eV": -7.41, "lower_mark_eV": -7.8, "upper_mark_eV": -6.6}, "Am 6d": {"electrons_per_atom": 1.6, "centre_eV": -3.25, "lower_mark_eV": -6.9, "upper_mark_eV": -1.9}, "Am 5f": {"electrons_per_atom": 5.8, "centre_eV": -1.35, "lower_mark_eV": -2.8, "upper_mark_eV": -0.2}, "O 2p": {"electrons_per_atom": 4.8, "centre_eV": -2.22, "lower_mark_eV": -3.7, "upper_mark_eV": -0.9}}, "shares_within_0.3_eV_of_the_valence_band_top_percent": {"Am 5f": 57, "O 2p": 38, "Am 6d": 1, "Ra 6d": 1, "the rest": 3}, "shares_within_0.3_eV_of_the_conduction_band_bottom_percent": {"Am 5f": 68, "O 2p": 26, "Am 6d": 1, "the rest": 5}, "shares_of_the_highest_filled_state_percent": {"Am 5f": 51, "O 2p": 45, "Am 6d": 1, "the rest": 3}, "shares_of_the_lowest_empty_state_percent": {"Am 5f": 70, "O 2p": 23, "Am 6d": 2, "the rest": 5}}, "ground_state": {"method": "r²SCAN", "program": "our DFT code", "energy_above_hull_meV_per_atom": 0, "magnetic_order": "antiferromagnetic"}, "notes_on_the_results": {"notes": ["The highest energy at which Cs 5p holds most of the states is −7.05 eV, and the next band begins 2.90 eV above that.", "The remaining notes are on the crystal's structure and ground state.", "The ground state's moments on americium are the spins alone, without the orbital moments that spin–orbit coupling brings. The real moments on americium, and their order, may be quite different, or they may vanish."]}, "run_times": {"this_property": ["Our DFT code, r²SCAN single point with density of states, 2 runs (24 atoms, 100 k-points, 900-point k-mesh for the density of states, spin-polarised): 2.4 to 3.4 min each on 16 vCPUs (Intel Xeon).", "Of these, the runs added for the analysis of the shells (methods run: r²SCAN) used 54 vCPU-minutes.", "Of these, the runs added for the analysis of the band edges (methods run: r²SCAN) used 39 vCPU-minutes.", "A calculation may also rest on runs that weren't added for it."]}}